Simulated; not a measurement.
{"formula": "YScCF2", "space_group": "P3m1", "property": "relaxed structure and formation energy", "method": {"name": "r²SCAN", "program": "dft", "known_error": "On oxides and halides in our tests, it missed measured formation enthalpies by 0.07 eV per atom and volumes by 1% on average. Its competing phases and elements may have used any of our builds. Put on one zero, their energies agreed within 0.13 meV per atom in nine of ten, but about one magnetic run in fifty ended in another state."}, "notes": ["A learned potential took the relaxation's first steps, and DFT finished it. No distortion of lower symmetry was looked for, except any that an order of spins or orbitals brings, so the crystal may be unstable against one.", "The hull is built from a list of measured and predicted phases of these elements, in the same method. Most of those were relaxed by a learned potential and then loosely by DFT, which in a few left the potential's cell as it was.", "In our tests the cohesive energies of 22 transition metals missed by 0.4 eV per atom on average, and a compound carries its elements' errors in proportion.", "A label such as F1 counts that element's sites, in the structure's order.", "Our list of phases has no other structure of this formula, so none was compared.", "The gap in r²SCAN is typically 20 to 30% too narrow, by our tests."], "structure": {"cell": {"a": 3.522, "c": 6.194}, "sites": [["Y", "1a", 0, 0, 0], ["Sc", "1b", "1/3", "2/3", 0.4204], ["C", "1c", "2/3", "1/3", 0.2208], ["F", "1a", 0, 0, 0.5801], ["F", "1b", "1/3", "2/3", 0.8148]], "relaxed_in": "r²SCAN", "before_relaxation": {"source": "a calculated one from the Open Quantum Materials Database", "space_group": "P3m1", "cell": {"a": 3.491, "c": 6.247}, "sites": [["Y", "1a", 0, 0, 0], ["Sc", "1b", "1/3", "2/3", 0.4141], ["C", "1c", "2/3", "1/3", 0.217], ["F", "1a", 0, 0, 0.5721], ["F", "1b", "1/3", "2/3", 0.8129]]}}, "values": {"formation_energy_eV_per_atom": -2.658, "energy_above_hull_meV_per_atom": 61, "cohesive_energy_eV_per_atom": 6.16, "band_gap_eV": 1.41, "gap_is_direct": false, "least_direct_gap_eV": 1.7, "density_g_per_cm3": 4.59, "volume_Å3_per_atom": 13.31, "magnetic_order": "none", "dimensions_of_bonding": 3, "is_polar": true, "nearest_neighbours_Å": {"Sc–F": 2.26, "Y–F": 2.33, "Sc–C": 2.38}, "neighbours": {"Y": "4 F (3 at 2.33 and 1 at 2.60 Å) and 3 C at 2.45 Å", "Sc": "4 F (3 at 2.26 and 1 at 2.44 Å) and 3 C at 2.38 Å", "C": "3 Sc at 2.38 Å and 3 Y at 2.45 Å", "F1": "3 Sc at 2.26 Å and 1 Y at 2.60 Å", "F2": "3 Y at 2.33 Å and 1 Sc at 2.44 Å"}, "shortest_distances_of_other_pairs_Å": {"Y–Sc": 3.3, "Y–Y": 3.52, "Sc–Sc": 3.52}, "lowest_mixture_of_other_formulas": [{"formula": "Sc3C2F", "space_group": "Immm", "share_of_atoms": 0.4, "formation_energy_eV_per_atom": -1.554, "structure_is_by_analogy": true}, {"formula": "Y2CF2", "space_group": "P-3m1", "share_of_atoms": 0.333, "formation_energy_eV_per_atom": -2.704, "structure_is_by_analogy": true}, {"formula": "YF3", "space_group": "Pnma", "share_of_atoms": 0.267, "formation_energy_eV_per_atom": -4.486, "structure_is_from": "the Materials Project"}], "energy_above_that_mixture_meV_per_atom": 61}, "notes_on_the_results": {"notes": ["Through its 3 C and 4 F, Y shares edges with 6 Y and 6 Sc, and corners with 3 Sc. Through its 3 C and 4 F, Sc shares edges with 6 Y and 6 Sc, and corners with 3 Y.", "The formation energy is relative to hcp Y (ferromagnetic in r²SCAN, unlike the real metal; the moments lower that metal by about 40 meV per Y atom), hcp Sc (ferromagnetic in r²SCAN, unlike the real metal; the moments lower that metal by about 40 meV per Sc atom), graphite and F₂ molecules.", "No moments survive from a start with parallel spins.", "The band gap is indirect, from a point near k = (0, 0.04, 0.26) to M. The least direct gap lies at M. Here k is in the reciprocal axes of the conventional cell."]}, "run_times": {"relaxation_and_ground_state": ["The learned potential PET-MAD, first guess at the structure, which DFT may not use (5 atoms): 13 s on 4 vCPUs (Intel Xeon).", "r²SCAN single point, 2 runs (5 atoms): 6 s (196 k-points, spin-polarised) and 7 s (648 k-points) on 4 vCPUs (AMD EPYC).", "r²SCAN relaxation (5 atoms, 196 k-points, 7 steps): 9 s on 4 vCPUs (AMD EPYC).", "r²SCAN single point with band energies, 2 runs (5 atoms, 196 k-points): 5 s (bands at 25 k-points) and 7 s (bands at 117 k-points) on 4 vCPUs (AMD EPYC).", "Together these used 3.1 vCPU-minutes."]}}